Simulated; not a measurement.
{"formula": "Hf2TiPd4As4", "space_group": "Pm", "property": "surface energy and work function", "of": {"face": "(1 0 -1)", "terminations": ["half a plane of As, with Pd at 0.46 Å beneath it as cut", "half a plane of As, with Pd at 0.24 Å, Pd at 0.98 Å, As at 1.25 Å and Pd at 1.66 Å beneath it as cut"]}, "method": {"name": "r²SCAN on a slab", "program": "dft", "known_error": "In our r²SCAN tests, work functions were 0.2 eV too low on average and up to 0.7 (37 faces of 16 crystals), and five elements' mean surface energies within 21% of measurement; compounds' are untested."}, "notes": ["The surface stress is rough: in our test on one face of a metal, it went from 0.8 to 1.9 N/m with the mesh and the thickness.", "The cut leaves half of one plane on each side, and a face that ends in a whole plane can have very different values.", "The slab's two sides differ, so its energy and stress are their means, and any pair of numbers is in the order of the terminations.", "The slab is bare and stoichiometric. A learned potential (PET-OMat) chose its cut and starting positions, from which r²SCAN relaxed it, with its middle held. A reconstruction may have been missed, and no other thickness was tried.", "The values leave out spin–orbit coupling."], "caution": "The crystal's structure or ground state is in some doubt; see the notes after the results.", "structure": {"cell": {"a": 6.489, "b": 3.863, "c": 7.662, "beta": 90.76}, "sites": [["Hf", "1a", 0, 0, 0], ["Hf", "1b", 0.0871, 0.5, 0.3809], ["Ti", "1a", 0.5042, 0, 0.8724], ["Pd", "1a", 0.3988, 0, 0.259], ["Pd", "1a", 0.9094, 0, 0.6286], ["Pd", "1b", 0.1795, 0.5, 0.7508], ["Pd", "1b", 0.6928, 0.5, 0.1263], ["As", "1a", 0.3289, 0, 0.5752], ["As", "1a", 0.7995, 0, 0.3163], ["As", "1b", 0.2941, 0.5, 0.0612], ["As", "1b", 0.7616, 0.5, 0.8043]], "relaxed_in": "r²SCAN", "starting_structure": "a calculated one from the Open Quantum Materials Database", "slab": {"atoms": 66, "thickness_A": 15.0, "surface_cell": {"a": 7.73, "b": 9.97, "gamma": 90.0}}}, "values": {"mean_surface_energy_J_per_m2": 1.17, "work_function_eV": [4.69, 4.74], "mean_tensile_surface_stress_averaged_over_directions_N_per_m": 0.9, "outer_atoms_move_out_from_slab_middle_A": [{"As": -0.08}, {"As": -0.14}]}, "ground_state": {"method": "r²SCAN", "program": "dft", "energy_above_hull_meV_per_atom": 5, "magnetic_order": "none"}, "notes_on_the_results": {"notes": ["Relaxing forms new Pd–Pd bonds of 2.75 Å in place of severed ones.", "The cut breaks 15.6 Pd–As (2.48 to 2.75 Å), 7.8 Hf–Pd (2.90 to 2.96 Å), 5.2 Pd–Pd (2.91 Å), 5.2 Ti–Pd (3.05 to 3.25 Å), 3.9 Hf–As (2.75 to 2.81 Å), 2.6 Hf–Ti (3.43 Å) and 2.6 Ti–As (2.78 Å) bonds per nm², for the two new faces together.", "Another cut of this face gives 1.21 J/m², as the mean of its two sides.", "The remaining notes are on the crystal's structure and ground state.", "The ground state's bands, in r²SCAN, touch or overlap only slightly, and that functional can close a real gap."]}, "run_times": {"this_property": ["The learned potential PET-OMat, first guess at the structure, which DFT may not use (11 atoms): 10 s on 4 vCPUs (AMD EPYC).", "The learned potential PET-OMat, screening and relaxations of candidate slabs, 3 runs (at most 112 atoms): from 60 s (1 face) to 4.2 min (15 faces) on 16 vCPUs (Intel Xeon), summing to 6.5 min.", "r²SCAN relaxation in a fixed cell, 6 runs (cell with vacuum): from 59 s (33 atoms, 40 k-points, 6 steps) to 10 min (66 atoms, 20 k-points, 7 steps) on 16 vCPUs, summing to 20 min.", "r²SCAN single point, 12 runs: from 24 s (11 atoms, 1,134 k-points) to 6.0 min (66 atoms, 42 k-points, cell with vacuum) on 16 vCPUs, summing to 25 min.", "Together these used 14 vCPU-hours.", "These runs were for 6 cuts of its faces together."]}}